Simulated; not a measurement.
{"material": "amorphous As₂₈Sb₈Te₄₀Se₂₄", "nominal_atomic_percent": {"As": 28.0, "Sb": 8.0, "Se": 24.0, "Te": 40.0}, "how_its_cells_were_made": "A learned potential (a NEP) cooled 6 melts of about 100 atoms (starting temperature 1200 K) at 0.7 K/ps, under 0.3 GPa, and another, PET-MAD, annealed them. VASP, in r²SCAN+rVV10 without spin, then relaxed each glass's atoms and volume at 0 K. The melts were cooled under a load, which was chosen to bring six trial glasses near their measured densities. So fast a quench leaves more disorder than a real glass has, and the composition may really crystallise or unmix.", "cell": "Number 4 of 6. One cell's values scatter about the glass's.", "atoms_in_the_cell": {"As": 28, "Sb": 8, "Se": 24, "Te": 40}, "structure": {"method": "A learned potential's quench, last relaxed in r²SCAN+rVV10 by our DFT code.", "cubic_cell_side_angstrom": 14.75, "positions_angstrom": {"As": [[1.33, 8.03, 6.14], [14.36, 3.83, 10.19], [0.54, 0.32, 9.13], [12.22, 4.77, 11.07], [7.8, 0.28, 5.49], [5.12, 7.42, 7.44], [4.01, 9.23, 3.88], [1.57, 13.18, 14.6], [4.96, 13.79, 9.53], [9.63, 4.73, 13.06], [1.67, 14.59, 11.35], [13.85, 1.96, 1.9], [6.21, 0.57, 1.13], [12.63, 11.39, 0.55], [13.65, 0.01, 3.4], [11.67, 10.51, 2.72], [10.84, 10.69, 6.73], [0.69, 13.17, 6.22], [2.55, 3.3, 2.06], [3.32, 4.88, 11.32], [13.18, 5.9, 13.1], [3.49, 5.4, 5.04], [2.84, 11.94, 6.42], [9.22, 8.21, 8.3], [11.68, 13.65, 0.61], [7.73, 11.36, 11.35], [12.11, 12.63, 5.81], [12.8, 14.5, 13.33]], "Sb": [[10.17, 1.85, 7.8], [8.96, 6.9, 2.77], [13.0, 7.07, 8.22], [1.0, 2.22, 5.5], [4.95, 12.92, 13.43], [11.54, 4.61, 4.11], [7.67, 10.69, 3.19], [6.11, 2.77, 4.05]], "Se": [[1.04, 4.26, 3.79], [10.11, 0.7, 5.32], [13.73, 7.6, 5.77], [13.21, 1.05, 10.23], [9.64, 13.51, 14.11], [10.79, 12.5, 3.74], [4.98, 0.6, 3.19], [11.13, 6.1, 14.36], [7.43, 12.68, 6.21], [3.07, 11.38, 14.75], [5.77, 6.42, 5.41], [13.17, 1.67, 5.16], [10.55, 6.33, 7.62], [2.26, 6.03, 7.1], [8.99, 4.71, 4.36], [14.75, 12.85, 8.55], [3.06, 12.72, 10.69], [11.53, 7.01, 3.06], [6.68, 5.9, 12.75], [14.09, 11.38, 5.25], [6.01, 10.61, 12.96], [7.63, 1.22, 7.73], [14.34, 1.3, 14.38], [6.43, 12.99, 0.87]], "Te": [[3.72, 14.35, 6.97], [13.25, 8.44, 12.3], [0.04, 12.21, 1.78], [9.55, 9.77, 1.29], [4.34, 1.59, 9.99], [14.71, 12.72, 12.44], [2.01, 3.12, 12.87], [3.03, 8.62, 10.06], [2.5, 7.55, 2.29], [4.86, 4.67, 2.3], [0.99, 6.08, 10.89], [7.1, 6.84, 9.22], [6.04, 2.39, 12.07], [1.01, 9.44, 8.39], [11.48, 3.07, 1.69], [11.26, 14.38, 9.17], [9.1, 12.2, 8.05], [7.23, 13.91, 11.48], [4.2, 6.59, 13.1], [8.48, 3.25, 10.23], [5.19, 10.37, 9.57], [0.04, 8.26, 1.4], [8.11, 8.04, 12.83], [0.85, 9.08, 13.59], [5.87, 9.87, 6.89], [13.66, 4.22, 7.71], [1.54, 0.27, 3.44], [4.2, 1.67, 14.33], [10.1, 11.46, 12.53], [8.41, 8.62, 4.97], [4.06, 3.03, 6.05], [7.14, 4.3, 8.05], [12.18, 10.09, 8.89], [11.23, 2.75, 12.46], [8.72, 1.59, 1.7], [3.31, 11.75, 3.81], [1.3, 4.79, 0.24], [10.15, 8.6, 10.77], [5.67, 9.18, 1.85], [7.88, 3.8, 0.11]]}}, "density": {"method": "The volume that VASP's r²SCAN+rVV10 gave after the learned potential's quench.", "known_error": "It was about 4% under the measured density in 32 chalcogenide glasses and films.", "g_per_cm3": 5.21}, "thermal_conductivity": {"method": "Calculated by the harmonic theory of Allen and Feldman, in r²SCAN+rVV10 without spin, by our plane-wave PAW DFT code. That relaxed the cell's atoms again at its volume, to 0.003 eV/Å, and found its force constants by perturbation theory, at 300 eV and Γ. They were interpolated to 4×4×4 wavevectors, with the long-ranged forces of the Born charges. A mode's diffusivity sums its couplings to the others by the heat flux, and we gave that sum's delta function a Gaussian's standard deviation of 0.3 meV, which is four spacings of the lower half of the modes. The modes have Bose–Einstein statistics, and the structure is frozen at every temperature. Anharmonicity, the long free paths of sound waves, any electrons' heat and a film's interfaces are left out.", "known_error": "It usually reads low, and it failed its check on changes. For about 35 chalcogenide glasses and films at room temperature, it gave a median of about 0.75 of the measured value, and 0.6 to 1.15 for eight in ten. Most bulk selenides read about 0.7, as did Ge₂Sb₂Te₅, the best-measured film, while one laboratory's films and two Te-rich glasses mostly read high. It followed the changes among bulk Ge–Ga–Se glasses, but among like tellurides it did worse than assuming none. Other temperatures are unchecked, and many such glasses soften or crystallise below 600 K.", "cautions": ["Some of these results are doubtful; see the notes after them."], "at_300_k_w_per_m_k": 0.154, "along_x_y_and_z_at_300_k_w_per_m_k": [0.189, 0.139, 0.134], "by_temperature_w_per_m_k": {"100 K": 0.145, "150 K": 0.15, "200 K": 0.152, "250 K": 0.153, "300 K": 0.154, "400 K": 0.155, "500 K": 0.155, "600 K": 0.155}, "notes_on_the_results": {"cautions": ["In this cell, some interpolated modes away from Γ are imaginary, and are left out.", "In this cell, halving or doubling the Gaussian changes the value at 100 K by 11%."]}}, "dielectric_response": {"method": "Perturbation theory in r²SCAN+rVV10 by our DFT code, on one shifted k-point, with the ions' part from the harmonic modes at Γ. One soft mode can dominate that part in a cell.", "known_error": "These weren't checked against measurements, and defect levels in a quenched cell's gap can inflate them. In 99 chalcogenide cells the electronic constant was a median 6% above that of a method in VASP, and the static one 9%. In this cell, the program warned that the k-points may be too few for this response.", "electronic_dielectric_constant": 14.3, "static_dielectric_constant": 30.2, "mean_born_charges_e": {"As": 1.39, "Sb": 3.07, "Se": -1.62, "Te": -0.61}}, "run_times": ["r²SCAN+rVV10 relaxation, perturbation theory with a field and Allen–Feldman sums in our DFT code (100 atoms): 3,063 s on 16 vCPUs (AMD EPYC)."]}